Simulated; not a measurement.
{"formula": "RbGaS2", "space_group": "C2/c", "property": "orbital make-up of the electronic states", "method": {"name": "r²SCAN+rVV10, with Löwdin's projections of the states", "program": "our DFT code", "known_error": "In our tests on 61 crystals, our DFT code and VASP agreed within 0.05 eV on a centre and 1 point on a share nine times in ten, but another choice of orbitals often changes a share by 10 to 60% of itself, and typically moves a centre by 0.1 eV, or by 0.3 for an early metal's d and 0.7 for a metal's p."}, "notes": ["Our DFT code projects the states on free atoms' orbitals, made orthogonal by Löwdin's method, and our own script averages over energy, so counts and shares are approximate.", "A shell's centre is the mean energy of the middle 80% of its filled states, over all its element's atoms, and its marks are the means around their 10% and 90% points. Its count includes its share of the bonds, so a formally empty shell has one too.", "Energies are from the valence-band top, and states are counted down to −17 eV. A shell may have gaps between its marks, so its centre is a mean and needn't be a level. Weight in a distant band can pull a mark far out, and the centre too.", "The shares of the highest filled and the lowest empty state are means over any states that are degenerate with them. Those within 0.3 eV can differ, since a flatter band nearby can outweigh that state.", "These states are calculated without spin–orbit coupling, which would split Rb 4p.", "The remaining notes are on the crystal's structure and ground state.", "The gap in r²SCAN+rVV10 is typically 20 to 30% too narrow, by our tests."], "caution": "Some of these results are doubtful; see the notes after them.", "structure": {"cell": {"a": 10.458, "b": 10.457, "c": 15.39, "beta": 99.79}, "sites": [["Rb", "8f", 0.0366, 0.1872, 0.394], ["Rb", "8f", 0.2142, 0.4381, 0.106], ["Ga", "8f", 0.1029, 0.1891, 0.6673], ["Ga", "8f", 0.1441, 0.436, 0.833], ["S", "4e", 0, 0.4325, 0.25], ["S", "4e", 0, 0.9425, 0.25], ["S", "8f", 0.0433, 0.3126, 0.9248], ["S", "8f", 0.2072, 0.0628, 0.5785], ["S", "8f", 0.2449, 0.1876, 0.2496]], "relaxed_in": "r²SCAN+rVV10", "starting_structure": "a measured one from the Crystallography Open Database"}, "values": {"filled_shells": {"Rb 4p": {"electrons_per_atom": 6.0, "centre_eV": -9.97, "lower_mark_eV": -10.4, "upper_mark_eV": -9.8}, "Ga 4s": {"electrons_per_atom": 0.9, "centre_eV": -7.05, "lower_mark_eV": -12.7, "upper_mark_eV": -4.0}, "Ga 4p": {"electrons_per_atom": 1.7, "centre_eV": null, "lower_mark_eV": null, "upper_mark_eV": -1.6}, "S 3p": {"electrons_per_atom": 4.8, "centre_eV": -1.6, "lower_mark_eV": -4.5, "upper_mark_eV": -0.3}}, "shares_within_0.3_eV_of_the_valence_band_top_percent": {"S 3p": 97, "the rest": 3}, "shares_within_0.3_eV_of_the_conduction_band_bottom_percent": {"Ga 4s": 26, "Ga 4p": 14, "S 3p": 14, "the rest": 46}, "shares_of_the_highest_filled_state_percent": {"S 3p": 98, "the rest": 2}, "shares_of_the_lowest_empty_state_percent": {"Ga 4s": 25, "Ga 4p": 12, "S 3p": 10, "the rest": 53}}, "ground_state": {"method": "r²SCAN+rVV10", "program": "our DFT code", "energy_above_hull_meV_per_atom": 0, "magnetic_order": "none"}, "notes_on_the_results": {"notes": ["Part of Ga 4p lies far down, among the s bands, which pull its lower mark down to −12.0 eV, and can pull its centre too, which comes out at −5.53 eV, so neither is given as a value.", "The highest energy at which Rb 4p holds most of the states is −9.68 eV, and the next band begins 3.70 eV above that.", "The rest of the states lies in shells that aren't named, such as most elements' outer s, or in no orbital, as between the atoms. At the conduction-band bottom it is so large that the named shells are a poor description. Most metals' empty p shells aren't projected on, so their neighbours' counts and shares take in part of that weight.", "The remaining notes are on the crystal's structure and ground state.", "Learned potentials relaxed some other structures of this formula and put them higher, and DFT didn't calculate them, so one may still be lower."]}, "run_times": {"this_property": ["Our DFT code, r²SCAN+rVV10 single point with density of states (32 atoms, 48 k-points, 256-point k-mesh for the density of states): 1.9 min on 16 vCPUs (AMD EPYC)."]}}